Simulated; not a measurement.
{"what": "Modifying a surface, as before an etch: O replaced by 2 F, on bare α-quartz SiO₂(0001), closed by siloxane bridges", "coverage": "7 exchanges in the cell, which is 4.9 per nm², or 1 for each (1×1) cell of the unreconstructed face", "series": "The coverage changes, through 1, 2, 4, 5, 7 and 10 in the cell.", "method": "Plane-wave PAW DFT in our DFT code, with a smooth cutoff centred on 570 eV, a Γ-centred 2×2 mesh, a dipole correction, and Gaussian smearing of 0.02 eV, extrapolated to zero. Slabs and gases were relaxed in r²SCAN+rVV10. RPBE, rev-vdW-DF2 and HSE06 are single points on the r²SCAN+rVV10 structures and lattice, and of those only rev-vdW-DF2 has dispersion. The cell keeps the untreated lattice, so a modified layer can be strained. Energies have no zero-point, thermal or spin–orbit terms, and none is a barrier. Each slab's energy had a search for lower electronic states, spin-polarised ones included (a lighter one in HSE06). Each gas is the lowest of a few shapes, in each functional's own lowest spin, which needn't be the measured ground state.", "starting_surface": "H₁₄O₇₇Si₃₅, over 143.6 Å². The slab was cut from the bulk crystal, with five planes of Si. Its lowest layers are held at the bulk's places, and their cut bonds are capped with OH. Its top was annealed with the learned potential PET-MAD-S 1.6, and r²SCAN+rVV10 then chose among several forms. Its highest filled level lies at its back.", "search": "Basin hopping with short anneals, on the learned potentials PET-MAD-XS and PET-MAD-S (1.6), which have no spin, tried 39,386 structures, with the added atoms on the surface, in its bonds and beneath it. From the lowest, 200 more were tried on another learned potential. The lowest structures from other starting surfaces, at a neighbouring coverage (after a further search) and with other added elements were also tried here, first on a learned potential. The surface's own atoms could move, but none was added or lost beyond the exchange, which fixes only the net composition. A structure didn't count if a molecule had come off, if two like added atoms had bonded, if one lay among the held atoms, or if it stood over 6 Å above the starting top. DFT calculated 20 of them and relaxed 2, with PET-MAD-S choosing the optimiser's steps. The lowest in this cell needn't be the real surface's form, nor one that it can reach.", "known_errors": "This surface's values haven't been checked against measurements. On elemental metals, r²SCAN+rVV10 overbound 14 measured adatoms by a mean 12% of their bonds (0.41 eV), and RPBE erred by 5%. Against nine measured enthalpies of reactions among main-group gases, the bare electronic energies were off by a mean 2% (0.16 eV) in r²SCAN+rVV10, 8% in RPBE, 5% in rev-vdW-DF2 and 2% in HSE06. Against four of tungsten's fluorides, which also lack spin–orbit coupling, r²SCAN+rVV10 overbound by a mean 7% (0.9 eV). Removal energies haven't been checked against measurements, and aren't etch rates. They can jump by several eV between coverages, with how well the hole heals. Of about 1,600 whose remaining atoms another calculation also reached, a fifth were over 10% lower with the rest in its lowest known form. RPBE's removal energies can be far below the others'. In one test each on Si, TiN and HfO₂, relaxing the slabs in RPBE at its own volume raised them by 1, 5 and 19% (up to 0.65 eV), which closed under a fifth of that difference. A second search, twice as hard and from another seed, ended over 0.05 eV a cell above or below the first in 3 of 78 plain overlayers, and in 33 of 76 rebuilt layers. Those 33 differed by a median 3% of the mean reaction energy (0.04 eV), and four by over 10%. On the same structures and one k-point, VASP differed from our DFT code by a mean 0.7% in both 173 reaction energies (0.01 eV) and 100 removal energies (0.03 eV). Lower structures can still have been missed. A rebuilt layer's shift of levels depends on the structure that its search ended in, which all the methods share. In 76 such layers a second search moved it by a mean 22% (0.24 eV) in r²SCAN+rVV10, and by up to 2 eV, with a change of sign. It moved 78 plain overlayers' shifts by a mean 4%, and seven of those by 0.05 to 0.5 eV.", "lowest_structure_in_r²SCAN+rVV10": "Back bonds broken in the cell, besides those of the atoms that were exchanged: 14. Added atoms that lie beneath a neighbour: 0. Atoms other than H, N, O, S and halogens that lie over 1.2 Å from the starting places that they best match: 14 Si (up to 2.8 Å). With so many moved, another matching of the atoms could give far fewer broken and new bonds. New bonds among the surface's own atoms: 14 Si–O.", "reaction_energies_eV (negative is downhill)": [{"reaction": "O(surface) + 2 HF(g) → 2 F(surface) + H₂O(g)", "mean_from_the_starting_surface": {"r²SCAN+rVV10": -1.67, "RPBE": -1.46, "rev-vdW-DF2": -1.56, "HSE06": -1.46}, "methods_on_its_sign": "they agree", "mean_from_5_to_7_in_the_cell": {"r²SCAN+rVV10": -1.67, "RPBE": -1.2, "rev-vdW-DF2": -1.5, "HSE06": -1.35}}, {"reaction": "O(surface) + F₂(g) → 2 F(surface) + 1/2 O₂(g)", "mean_from_the_starting_surface": {"r²SCAN+rVV10": -4.81, "RPBE": -4.5, "rev-vdW-DF2": -4.56, "HSE06": -4.66}, "methods_on_its_sign": "they agree"}], "taking_off_an_atom": {"about": "The energy to take one atom of the surface into the gas, alone or with ligands from within 5 Å. PET-MAD-S ranked up to 12 unlike atoms that have enough within that reach, mostly with only their own and the nearest others, and DFT relaxed what the easiest of those left behind. That had no further search, so each value is an upper bound on its reaction's energy in this cell. A lone atom was taken from a modified site. Bonds and moves are net changes, since a like atom can drop into the hole. Only these products were tried."}, "the_modified_layer": {"about": "All in r²SCAN+rVV10, as means over each group. For the surface's own atoms, two numbers are the values before and after the modification. Bonds are judged by distance. A back bond joins two of the starting surface's atoms, other than H and terminal groups, and counts as broken once it's 25% longer or another atom has gone into it. ICOHP (more negative for a stronger covalent bond, and not a bond energy) and the bond order ICOBI come from our DFT code's own, still provisional projection, and compare only between bonds of the same elements. Bader's charges are left out where their basins are in doubt. Löwdin's depend on the projection, and show only trends.", "added_atoms": [{"atoms": "14 F, bonded to 1 Si", "height_over_those_Å": 0.84, "Bader_charge_e": -0.86, "Löwdin_charge_e": -0.46, "F–Si": {"length_Å": 1.567, "ICOHP_eV": -9.21, "ICOBI": 0.69}}], "lowest_and_highest_added_atom_over_the_starting_top_Å": [0.7, 1.59], "mean_distance_to_the_nearest_like_added_atom_Å": {"F": 2.53}, "the_surface's_atoms": [{"atoms": "7 Si, bonded to 2 F of the added atoms", "rise_Å": 0.95, "Bader_charge_e": [3.34, 3.38], "change_of_Löwdin_charge_e": 0.16, "back_bonds_an_atom": {"before": 4.0, "kept": 2.0, "broken": 1.0, "lost_in_the_exchange": 1.0}, "kept_back_bonds": {"to": "O", "length_Å": [1.606, 1.606], "ICOHP_eV": [-9.14, -9.16], "ICOBI": [0.762, 0.768]}}], "broken_back_bonds_in_the_cell": 14}, "levels_eV": {"about": "The edges are the highest filled and lowest empty levels on the mesh, from the vacuum over the top face. The whole slab's are often states of its untreated back, so the upper half's take only levels with a third or more of their weight above about the starting slab's middle, and can jump by 1 eV or more as a level crosses that share. They are a thin slab's, which may be surface states, and aren't the bulk's ionisation energy or electron affinity.", "edges": {"r²SCAN+rVV10": {"before": {"whole_slab": [-8.75, -2.26], "upper_half": [-8.84, -1.56]}, "after": {"whole_slab": [-9.31, -2.77], "upper_half": [-9.56, -2.04]}}, "HSE06": {"before": {"whole_slab": [-9.69, -1.99], "upper_half": [-9.74, -1.36]}, "after": {"whole_slab": [-10.28, -2.55], "upper_half": [-10.5, -1.87]}}}, "rise_of_the_vacuum_level_over_the_held_atoms'_potential": {"r²SCAN+rVV10": 0.56, "RPBE": 0.57, "rev-vdW-DF2": 0.54, "HSE06": 0.6}}, "other_structures": {"others_that_r²SCAN+rVV10_relaxed_to_within_0.01_to_0.2_eV_a_cell": 0, "some_with_other_sites_or_bonds (which needn't be the next lowest)": [{"r²SCAN+rVV10_energy_above_this_one_eV_a_cell": 0.79, "added_atoms": "14 F bonded to 1 Si. Broken bonds of the surface's own: 0."}]}, "structure": {"about": "Relaxed in r²SCAN+rVV10, in Cartesian Å, and without its 63 deepest atoms.", "cell": [[12.878, 0.0, 0.0], [-6.439, 11.153, 0.0], [0.0, 0.0, 27.0]], "added": ["F 10.19 1.27 11.53", "F 0.07 9.24 11.53", "F 4.67 7.65 11.53", "F -4.53 10.83 11.53", "F 0.99 4.46 11.53", "F 5.59 2.87 11.53", "F 9.26 6.05 11.53", "F 6.78 0.83 10.63", "F 10.46 4.01 10.63", "F 2.18 2.42 10.63", "F 1.26 7.20 10.63", "F 5.86 5.61 10.63", "F -3.34 8.79 10.63", "F 4.94 10.39 10.63"], "others": ["Si 10.81 0.65 10.24", "Si 0.69 8.61 10.24", "Si 5.29 7.02 10.24", "Si -3.91 10.21 10.24", "Si 1.61 3.83 10.24", "Si 6.21 2.24 10.24", "Si -2.99 5.43 10.24", "O -2.71 11.11 9.68", "O 6.49 7.92 9.68", "O -1.79 6.33 9.68", "O 2.81 4.73 9.68", "O 1.89 9.51 9.68", "O 7.41 3.14 9.68", "O -0.87 1.55 9.68", "O 9.69 0.51 9.10", "O 0.49 3.69 9.10", "O -0.43 8.47 9.10", "O 5.09 2.10 9.09", "O 4.17 6.88 9.09", "O -5.03 10.06 9.09", "O 8.77 5.29 9.09", "Si 2.27 10.53 8.49", "Si -1.41 7.34 8.49", "Si 4.11 0.97 8.49", "Si 3.19 5.75 8.49", "Si 6.87 8.93 8.49", "Si 7.79 4.15 8.49", "Si -0.49 2.56 8.49", "O 1.88 6.45 7.87", "O 7.40 0.08 7.87", "O 2.80 1.67 7.87", "O 6.48 4.86 7.87", "O -1.80 3.26 7.87", "O -2.72 8.04 7.87", "O 5.56 9.64 7.87", "O 4.85 0.15 7.30", "O 3.01 9.71 7.30", "O 7.61 8.12 7.30", "O -0.67 6.52 7.30", "O 3.93 4.93 7.30", "O 8.53 3.34 7.30", "O 0.25 1.74 7.30", "Si 0.79 6.26 6.69", "Si -0.13 11.04 6.69", "Si -3.80 7.85 6.69", "Si 1.71 1.48 6.69", "Si 5.39 4.66 6.69", "Si 4.47 9.44 6.69", "Si 9.99 3.07 6.69", "O 0.85 4.76 6.09", "O 10.05 1.58 6.09", "O -4.67 11.13 6.09", "O -0.07 9.54 6.09", "O 4.53 7.95 6.09", "O 9.13 6.35 6.09", "O 5.45 3.17 6.09"]}, "run_times": ["r²SCAN+rVV10 relaxation of the starting surface in our DFT code, with other functionals' single points (126 atoms): 661 s on 16 vCPUs (AMD EPYC).", "r²SCAN+rVV10 relaxations of a gas in our DFT code, with other functionals' single points, 5 runs (2 to 5 atoms): 69 to 1,851 s each on 8 vCPUs (AMD EPYC).", "relaxations with the treatment undone, on the learned potential PET-MAD-S (1.6): 182 s on 16 vCPUs (AMD EPYC 9755).", "HSE06 single points in our DFT code, from r²SCAN+rVV10's states, 2 runs (126 to 133 atoms): 1,270 to 1,974 s each on 32 vCPUs (AMD EPYC 9755, Intel Xeon).", "basin hopping on the learned potentials PET-MAD-XS and PET-MAD-S (1.6), 5 runs (133 atoms): 3,293 to 7,212 s each on 16 vCPUs (AMD EPYC, Intel Xeon).", "random changes to structures, with no calculation: 12 s on 4 vCPUs (AMD EPYC).", "relaxations with a learned potential, and not DFT, 6 runs (133 atoms): 1 to 25 s each on one shared H100.", "r²SCAN+rVV10 relaxations of a coverage's candidates in our DFT code, with other functionals' single points (133 atoms): 2,482 s on 16 vCPUs (AMD EPYC 9755).", "r²SCAN+rVV10 relaxations of the surfaces that products leave behind, in our DFT code, with other functionals' single points (128 atoms): 501 s on 16 vCPUs (AMD EPYC)."]}